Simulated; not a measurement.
{"formula": "Th3Pt4", "space_group": "R-3", "property": "plasma frequency and Fermi velocity", "method": {"name": "r²SCAN", "program": "The DFT code and BoltzTraP2 26.3.1", "known_error": "In our tests on 28 metals, its plasma frequencies missed the measured ones by 13% in the median and were mostly too high, most of all in the magnets Fe and FeSn, at 1.7 and 2.6 times the measured."}, "notes": ["BoltzTraP2 interpolated the bands from 909 irreducible k-points. The sums over the Fermi surface are at 300 K, without spin–orbit coupling. The plasma frequency is Drude's, unscreened. All electrons are taken to have one mean free path λ, which isn't calculated. Correlations that make electrons heavier are left out."], "values": {"plasma_frequency_eV": 2.76, "rms_fermi_velocity_1e5_m_per_s": 3.34, "resistivity_times_mean_free_path_1e-16_ohm_m2": 23.4, "lowest_plasma_frequency_eV": 2.31, "highest_plasma_frequency_eV": 3.5, "resistivity_times_mean_free_path_along_best_axis_1e-16_ohm_m2": 15.8, "resistivity_times_mean_free_path_along_worst_axis_1e-16_ohm_m2": 30.9}, "structure": {"cell": {"a": 13.801, "c": 5.787}, "sites": [["Th", "18f", 0.0399, 0.2094, 0.2387], ["Pt", "3a", 0, 0, 0], ["Pt", "3b", 0, 0, 0.5], ["Pt", "18f", 0.0565, 0.2769, 0.7179]], "relaxed_in": "r²SCAN", "starting_structure": "a calculated one from the Open Quantum Materials Database"}, "ground_state": {"method": "r²SCAN", "program": "dft", "energy_above_hull_meV_per_atom": 9, "magnetic_order": "none"}, "notes_on_the_results": {"notes": ["The plasma frequency is 2.31 eV in the ab plane and 3.50 along c, with a root mean square of 2.76. On their own k-mesh, these sums have 0.59 states per eV and atom at the Fermi level.", "The resistivity times λ is 30.9 × 10⁻¹⁶ Ω m² in the ab plane and 15.8 along c, with a harmonic mean of 23.4."]}, "run_times": {"this_property": ["r²SCAN single point with band energies, 8 runs (14 atoms, 175 k-points): from 18 s (bands at 58 k-points) to 77 s (bands at 320 k-points) on 16 vCPUs (AMD EPYC), summing to 6.3 min.", "BoltzTraP2, band interpolation and Boltzmann transport, 4 runs (14 atoms, 10 bands): from 3 s (58 irreducible k-points) to 8 s (909 irreducible k-points) on 4 vCPUs (AMD EPYC), summing to 18 s.", "Together these used 1.7 vCPU-hours."]}}